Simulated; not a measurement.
{"formula": "LaZn2GaGe", "space_group": "Imm2", "property": "plasma frequency and Fermi velocity", "method": {"name": "r²SCAN", "program": "The DFT code and BoltzTraP2 26.3.1", "known_error": "In our tests on 28 metals, its plasma frequencies missed the measured ones by 13% in the median and were mostly too high, most of all in the magnets Fe and FeSn, at 1.7 and 2.6 times the measured."}, "notes": ["BoltzTraP2 interpolated the bands from 6482 irreducible k-points. The sums over the Fermi surface are at 300 K, without spin–orbit coupling. The plasma frequency is Drude's, unscreened. All electrons are taken to have one mean free path λ, which isn't calculated. Correlations that make electrons heavier are left out."], "caution": "The crystal's structure or ground state is in some doubt; see the notes after the results.", "values": {"plasma_frequency_eV": 3.49, "rms_fermi_velocity_1e5_m_per_s": 6.44, "resistivity_times_mean_free_path_1e-16_ohm_m2": 27.6, "lowest_plasma_frequency_eV": 2.44, "highest_plasma_frequency_eV": 4.13, "resistivity_times_mean_free_path_along_best_axis_1e-16_ohm_m2": 20.5, "resistivity_times_mean_free_path_along_worst_axis_1e-16_ohm_m2": 48.1}, "structure": {"cell": {"a": 4.318, "b": 4.334, "c": 10.469}, "sites": [["La", "2a", 0, 0, 0], ["Zn", "2a", 0, 0, 0.371], ["Zn", "2b", 0, 0.5, 0.2505], ["Ga", "2b", 0, 0.5, 0.7503], ["Ge", "2a", 0, 0, 0.6055]], "relaxed_in": "r²SCAN", "starting_structure": "a calculated one from the Alexandria database"}, "ground_state": {"method": "r²SCAN", "program": "dft", "energy_above_hull_meV_per_atom": 48, "magnetic_order": "none"}, "notes_on_the_results": {"notes": ["The plasma frequency is 4.13 eV along b, 3.68 along a and 2.44 along c, with a root mean square of 3.49. On their own k-mesh, these sums have 0.22 states per eV and atom at the Fermi level.", "The resistivity times λ is 20.5 × 10⁻¹⁶ Ω m² along b, 25.5 along a and 48.1 along c, with a harmonic mean of 27.6.", "The remaining notes are on the crystal's structure and ground state.", "The crystal lies 48 meV per atom above another structure of this formula, one built by analogy with a form of LaCu₂GaGe, in space group P4/nmm."]}, "run_times": {"this_property": ["r²SCAN single point with band energies, 6 runs (5 atoms, 480 k-points): from 16 s (bands at 152 k-points) to 41 s (bands at 320 k-points) on 4 vCPUs (AMD EPYC), summing to 3.0 min.", "r²SCAN single point with band energies, 4 runs (5 atoms, 480 k-points): from 13 s (bands at 787 k-points) to 42 s (bands at 3,241 k-points) on 16 vCPUs (AMD EPYC), summing to 1.9 min.", "BoltzTraP2, band interpolation and Boltzmann transport, 4 runs (5 atoms, 4 bands): from 8 s (152 irreducible k-points) to 31 s (2,293 irreducible k-points) on 4 vCPUs (AMD EPYC), summing to 55 s.", "BoltzTraP2, band interpolation and Boltzmann transport (5 atoms, 4 bands, 6,482 irreducible k-points): 2.0 min on 32 vCPUs (Intel Xeon).", "Together these used 1.8 vCPU-hours."]}}